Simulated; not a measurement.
{"formula": "AgPt2S4", "space_group": "Fd-3m", "property": "orbital make-up of the electronic states", "method": {"name": "r²SCAN, with Löwdin's projections of the states", "program": "our DFT code", "known_error": "In our tests on 61 crystals, our DFT code and VASP agreed within 0.05 eV on a centre and 1 point on a share nine times in ten, but another choice of orbitals often changes a share by 10 to 60% of itself, and typically moves a centre by 0.1 eV, or by 0.3 for an early metal's d and 0.7 for a metal's p."}, "notes": ["Our DFT code projects the states on free atoms' orbitals, made orthogonal by Löwdin's method, and our own script averages over energy, so counts and shares are approximate.", "A shell's centre is the mean energy of the middle 80% of its filled states, over all its element's atoms, and its marks are the means around their 10% and 90% points. Its count includes its share of the bonds, so a formally empty shell has one too.", "Energies are from the Fermi level, and states are counted down to −12 eV, or −17 for S 3p. A shell may have gaps between its marks, so its centre is a mean and needn't be a level. Weight in a distant band can pull a mark far out, and the centre too.", "Densities of states are of both spins, and are converged to about 5%, except beside narrow peaks and in dips. Those at the Fermi level are averaged over about 0.1 eV, so beside a steep edge they take in its tail.", "The rest of the states lies in shells that aren't named, such as most elements' outer s, or in no orbital, as between the atoms. Most metals' empty p shells aren't projected on, so their neighbours' counts and shares take in part of that weight.", "These states are calculated without spin–orbit coupling, which would split Pt 5d."], "caution": "The crystal's structure or ground state is in some doubt; see the notes after the results.", "values": {"filled_shells": {"Ag 4d": {"electrons_per_atom": 9.8, "centre_eV": -4.72, "lower_mark_eV": -6.3, "upper_mark_eV": -2.9}, "Pt 5d": {"electrons_per_atom": 8.3, "centre_eV": -4.97, "lower_mark_eV": -7.4, "upper_mark_eV": -2.7}, "S 3p": {"electrons_per_atom": 4.5, "centre_eV": -5.07, "lower_mark_eV": -7.7, "upper_mark_eV": -2.0}}, "states_at_the_fermi_level_per_eV_per_atom": 0.63, "mean_states_per_eV_per_atom_in_ranges_from_the_fermi_level": {"−1.5 to 0 eV": 0.095, "−0.3 to 0 eV": 0.4, "0 to 0.3 eV": 0.66, "0 to 1.5 eV": 0.67}, "shares_at_the_fermi_level_percent": {"S 3p": 47, "Pt 5d": 37, "Ag 4d": 2, "the rest": 14}, "states_at_the_fermi_level_per_eV_per_atom_of_its_element": {"Ag 4d": 0.09, "Pt 5d": 0.81, "S 3p": 0.52}}, "structure": {"origin_choice": 2, "cell": {"a": 10.268}, "sites": [["Ag", "8a", 0.125, 0.125, 0.125], ["Pt", "16d", 0.5, 0.5, 0.5], ["S", "32e", 0.2655, 0.2655, 0.2655]], "relaxed_in": "r²SCAN", "starting_structure": "a calculated one from the Alexandria database"}, "ground_state": {"method": "r²SCAN", "program": "our DFT code", "energy_above_hull_meV_per_atom": 57, "magnetic_order": "none"}, "notes_on_the_results": {"notes": ["Within 1.5 eV of the Fermi level the density of states, per eV and atom and averaged over about 0.1 eV, is highest (1.04) at +0.50 eV. It stays above half of that from −0.08 to +1.13 eV. Unaveraged, it is under 0.002, as in a gap or a very light band, from about −1.53 to −0.63 eV.", "The remaining notes are on the crystal's structure and ground state.", "The crystal lies 57 meV per atom above another structure of this formula, one built by analogy with a form of CuPt₂S₄, in space group P2/m."]}, "run_times": {"this_property": ["Our DFT code, r²SCAN single point with density of states (14 atoms, 6×6×6 k-mesh, 11×11×11 k-mesh for the density of states): 10 s on 16 vCPUs (Intel Xeon)."]}}